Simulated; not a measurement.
{"formula": "Ba2AgAl", "space_group": "R3m", "property": "optical response and colour of a metal", "method": {"name": "r²SCAN+rVV10", "program": "dft", "known_error": "In our tests on 21 metals, its reflectance near 633 nm missed the measured one by 4 percentage points in the median, but by 19 to 28 in copper, TiN and AuAl₂, and in an earlier test by 38 in VN."}, "notes": ["The spectrum is that of independent particles, without local fields or spin–orbit coupling. The free electrons' damping isn't calculated, but taken as 0.1 eV. The transitions between bands are smeared by 0.1 eV, and their lifetimes, which would smooth peaks and dips, are left out.", "A reflectance is a flat surface's at normal incidence, and the colour is that of its mirror reflection in daylight. They and ε are means over polarisations. The film is free-standing and has that mean ε, and the sunlight is AM1.5G. The sphere is far smaller than the wavelength, and a value for a range is a mean over photon energy.", "r²SCAN+rVV10 puts the filled d bands of Ag too high, so any transitions from them begin too low, in a true metal by some tenths of an eV. These are the figures of the magnetic order that is given, and can change much with that order. The plasma energy and colour can be far off if the moments are false. Local fields would change ε most for light polarised perpendicular to its layers.", "The lowest plasmon is taken as the first energy at which ε₁ rises through zero with an ε₂ under 2, or under 5 if that zero is sharp. The strongest peak of energy loss can lie far higher.", "The remaining notes are on the crystal's structure and ground state.", "r²SCAN+rVV10 can give a metal moments that are too large, or that the real one lacks, and can choose the wrong order."], "caution": "The crystal's structure or ground state is in some doubt; see the notes after the results.", "structure": {"cell": {"a": 4.755, "c": 24.969}, "sites": [["Ba", "3a", 0, 0, 0], ["Ba", "3a", 0, 0, 0.1714], ["Ag", "3a", 0, 0, 0.4188], ["Al", "3a", 0, 0, 0.7524]], "relaxed_in": "r²SCAN+rVV10", "starting_structure": "a calculated one from the Alexandria database"}, "values": {"unscreened_plasma_energy_of_free_electrons_eV": 2.39, "least_unscreened_plasma_energy_over_polarisations_eV": 2.18, "polarisation_of_plasmon_and_onset": "across c", "lowest_plasmon_eV": 7.72, "interband_onset_eV": null, "reflectance_percent": {"450 nm": 48, "550 nm": 60, "633 nm": 64, "650 nm": 64}, "permittivity_at_633_nm": {"ε1": -8.0, "ε2": 8.2}, "interband_ε2": {"0.5 eV": 49, "0.75 eV": 32, "1 eV": 34, "1.25 eV": 25, "1.5 eV": 17, "2 eV": 7.5, "3 eV": 3.2, "5 eV": 3.2}, "plasmonic_quality_−ε1/ε2_at_633_nm": 0.97, "colour_CIELAB": {"L*": 82, "a*": -3, "b*": 12, "C*": 12}, "sunlight_absorbed_by_an_opaque_piece_percent": 41, "daylight_through_a_10_nm_film_percent": 54, "width_of_hyperbolic_range_eV": 0.0, "absorption_of_a_small_sphere_in_water_um2_per_um3": {"400 to 700 nm": 50, "700 to 1350 nm": 6.7}, "mean_interband_ε2_from_800_to_2500_nm": 30}, "ground_state": {"method": "r²SCAN+rVV10", "program": "dft", "energy_above_hull_meV_per_atom": 66, "magnetic_order": "ferromagnetic", "kind_of_order_is_decided_in_this_method": false}, "notes_on_the_results": {"notes": ["The free electrons' plasma energy is 2.39 eV (2.5 across c and 2.2 along c). The plasmon is given for light polarised across c, where the crystal conducts best. That polarisation's ε₁ first rises through zero at 0.40 eV, but with an ε₂ of 63 that is too damped to count as a plasmon. The lowest zero that is sharp, or has little loss, is the plasmon at 7.72 eV. By axis, the lowest plasmons are: 7.72 eV (a zero at 0.40 eV is too damped) across c and 6.02 eV (a zero at 0.86 eV is too damped) along c.", "Up to 8 eV, the mean ε₂ of the transitions between bands has a local peak of 4.5 at 4.5 eV. For light polarised across c, the ε₂ of the transitions between bands is already over 1 at 0.3 eV, the lowest energy that is looked at, so no onset is given. A clear window, in which it stays under 1 just above the plasmon, is looked for only where the plasmon lies under 5 eV.", "At 633 nm, by axis, ε is −10 + 8.4i across c and −3.1 + 7.9i along c. Depending on the polarisation, it reflects 71% across c and 49% along c, a contrast of 22 points.", "Between 0.5 and 5 eV, a small sphere of it in water absorbs with its most prominent peak at 2.70 eV, where its cross-section for each volume is 95 μm² per μm³ and ε is −3.2 + 2.3i for the polarisation that absorbs most. The sphere's plasmon needs ε₁ near −3.5 and a small ε₂.", "From 2.61 eV to 4.20 eV, ε₁ is negative for one polarisation and positive for another, and that is the widest of several such stretches. But to count as hyperbolic it has to be larger in size than ε₂ in both, and no such range is 0.05 eV wide. Within that stretch it comes nearest at 3.88 eV, where ε is 1.1 + 3.8i across c and −1.1 + 4.2i along c.", "The remaining notes are on the crystal's structure and ground state.", "The magnetic order is undecided, since no order with opposed spins was tried."]}, "run_times": {"this_property": ["r²SCAN+rVV10 single point with independent-particle optics (4 atoms, 1,372 k-points, 76 bands, k·p interpolation between the k-points, spin-polarised): 55 s on 16 vCPUs (AMD EPYC)."]}}